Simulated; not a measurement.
{"formula": "CaCeN2", "space_group": "I4_1/amd", "property": "refractive index and optical absorption", "method": {"name": "r²SCAN by independent particles, moved to HSE06's gap, without excitons, local fields, phonons or spin–orbit coupling", "program": "dft", "known_error": "In our tests on 54 crystals with direct gaps over 1.2 eV, it missed the refractive index measured below the gap by 3% on average, while Abbe numbers were about a quarter too high, and absorption near the edge was often only half the measured."}, "notes": ["r²SCAN misplaces the f levels of Ce, so the transitions from or to them are unreliable.", "The onsets share the error of HSE06's gap. In our three tests on gaps that end in an empty f level, HSE06 without spin–orbit coupling lay 0 to 1.1 eV above the measured optical gap.", "Coordinates of k are in the reciprocal axes of the conventional cell.", "The remaining notes are on the crystal's structure and ground state.", "The gap in r²SCAN is typically 20 to 30% too narrow, by our tests."], "caution": "Some of these results are doubtful; see the notes after them.", "structure": {"origin_choice": 2, "cell": {"a": 4.967, "c": 10.132}, "sites": [["Ca", "4a", 0, 0.75, 0.125], ["Ce", "4b", 0, 0.25, 0.375], ["N", "8e", 0, 0.25, 0.1453]], "relaxed_in": "r²SCAN", "starting_structure": "a calculated one from the Alexandria database"}, "values": {"refractive_index_at_long_wavelengths": 2.78, "electronic_permittivity": 7.72, "refractive_index_at_589_nm": 3.23, "refractive_index_at_589_nm_by_polarisation": {"across c": 3.19, "along c": 3.3}, "birefringence_at_long_wavelengths": 0.134, "birefringence_at_589_nm": 0.105, "abbe_number": null, "onset_of_direct_absorption_at_1_per_μm_eV": 2.32, "onset_above_band_gap_eV": 0.24, "onset_of_direct_absorption_at_10_per_μm_eV": 2.5, "direct_absorption_at_589_nm_per_μm": 0, "efficiency_of_an_ideal_solar_cell_0.5_μm_thick_by_direct_absorption_percent": 14.9}, "ground_state": {"method": "r²SCAN", "program": "dft", "energy_above_hull_meV_per_atom": 0, "magnetic_order": "none"}, "notes_on_the_results": {"notes": ["Every transition is moved up by 0.65 eV, which makes the least direct gap 2.24 eV, as in HSE06. The band gap in HSE06 is 2.08 eV, and without phonons nothing is absorbed between the two.", "The transition across r²SCAN's least direct gap, at a point near k = (0.13, 0, 0.83), is weak: its Kane energy 2|p|²/m is 0.01 eV, as a mean over polarisations (0.02 across c and 0.00 along c). The first transition at that point whose mean Kane energy is 1 eV or more lies 2.48 eV higher.", "Some polarisation reaches 1 per μm at 2.28 eV, and at 2.38 eV all of them do, a spread of 0.10 eV. By axis, it is first reached at 2.28 eV across c and 2.38 eV along c.", "Up to 9 eV, the mean ε₂, smoothed by 0.1 eV, has a peak of 10 at 4.0 eV.", "The mean index rises by 0.5393 from 656 to 486 nm, for an Abbe number of 4.1, which doesn't count, since the crystal absorbs at or near those wavelengths.", "Sunlight (AM1.5G) offers 12.8 mA/cm² above the band gap of 2.08 eV, of which a film 500 nm thick on a mirror, with no reflection at its front, absorbs 9.1 by direct transitions. With only the radiative loss of a perfect absorber with that gap, a film's efficiency would be 14.9%.", "Spin–orbit coupling, which is left out, narrows the band gap by 0.09 eV, and may move the onsets by as much."]}, "run_times": {"this_property": ["HSE06 single point with band energies (8 atoms, 75 k-points, bands at 8 k-points): 86 s on 16 vCPUs (Intel Xeon).", "r²SCAN single point with independent-particle optics (8 atoms, 128 k-points, 93 bands, k·p interpolation between the k-points): 52 s on 4 vCPUs (Intel Xeon).", "r²SCAN single point with independent-particle optics (8 atoms, 128 k-points, 1 k-point for the optics, 47 empty bands): 15 s on 4 vCPUs (Intel Xeon).", "Together these used 27 vCPU-minutes."]}}